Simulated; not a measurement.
{"what": "Modifying a surface, as before an etch: added HF, on Ge(100)-(2×1), with one H on each dimer atom", "coverage": "2 HF molecules in the cell, which is 1.6 per nm², or 1/4 for each (1×1) cell of the unreconstructed face", "series": "The coverage changes, through 1, 2, 3, 4 and 6 in the cell.", "method": "Plane-wave PAW DFT in our DFT code, with a smooth cutoff centred on 570 eV, a Γ-centred 3×3 mesh, a dipole correction, and Gaussian smearing of 0.02 eV, extrapolated to zero. Slabs and gases were relaxed in r²SCAN+rVV10. RPBE, rev-vdW-DF2 and HSE06 are single points on the r²SCAN+rVV10 structures and lattice, and of those only rev-vdW-DF2 has dispersion. The cell keeps the untreated lattice, so a modified layer can be strained. Energies have no zero-point, thermal or spin–orbit terms, and none is a barrier. Each slab's energy had a search for lower electronic states, spin-polarised ones included (a lighter one in HSE06). Each gas is the lowest of a few shapes, in each functional's own lowest spin, which needn't be the measured ground state.", "starting_surface": "Ge₅₆H₂₄, over 128.0 Å². The slab was cut from the bulk crystal, with 7 atomic layers and an H-capped back. The lowest 2 layers and their H are held.", "search": "Basin hopping with short anneals, on the learned potentials PET-MAD-XS and PET-MAD-S (1.6), which have no spin, tried 5,087 structures, with the added atoms on the surface, in its bonds and beneath it. From the lowest, 200 more were tried on another learned potential. The lowest structures on like materials and with other added elements were also tried here, first on a learned potential. The surface's own atoms could move, but none was added or lost. A structure didn't count if a molecule had come off (but for a hydride that hydrogen bonds hold), if two like added atoms had bonded, if one lay among the held atoms, or if it stood over 6 Å above the starting top. DFT calculated 20 of them and relaxed 14, with PET-MAD-S choosing the optimiser's steps. The lowest in this cell needn't be the real surface's form, nor one that it can reach.", "known_errors": "This kind's check against measurements passed for structures, and missed for energies and levels. In r²SCAN+rVV10, 25 bond lengths of adatoms on metals, Si and Ge were off by a mean 1.3% (0.03 Å), and the commonest site was right in all 30 layers, though for I on Ni(100) the lowest structure was a rebuilt one, and not the measured overlayer. It overbound H, O, Cl and I on metals by a mean 12% of the bond to the free atom (0.41 eV in 14 cases, against a mark of 8%), and by 28% in the four with a halogen. On those 14, rev-vdW-DF2 erred by 12% and RPBE by 5%. They take the lowest calculated coverage, which can be below the measured one. In r²SCAN+rVV10, eight changes of a work function, ionisation energy or electron affinity were off by a mean 38% (0.51 eV, against a mark of 25%), and 11 of 12 measured signs were right. The largest error was 87% (2.6 eV), for O on diamond, where the search found a rebuilt layer that the real surface needn't have. No binding energy was checked on a semiconductor. Against nine measured enthalpies of reactions among main-group gases, the bare electronic energies were off by a mean 2% (0.16 eV) in r²SCAN+rVV10, 8% in RPBE, 5% in rev-vdW-DF2 and 2% in HSE06. Against four of tungsten's fluorides, which also lack spin–orbit coupling, r²SCAN+rVV10 overbound by a mean 7% (0.9 eV). Removal energies haven't been checked against measurements, and aren't etch rates. They can jump by several eV between coverages, with how well the hole heals. Of about 1,600 whose remaining atoms another calculation also reached, a fifth were over 10% lower with the rest in its lowest known form. RPBE's removal energies can be far below the others'. In one test each on Si, TiN and HfO₂, relaxing the slabs in RPBE at its own volume raised them by 1, 5 and 19% (up to 0.65 eV), which closed under a fifth of that difference. A second search, twice as hard and from another seed, ended over 0.05 eV a cell above or below the first in 3 of 78 plain overlayers, and in 33 of 76 rebuilt layers. Those 33 differed by a median 3% of the mean reaction energy (0.04 eV), and four by over 10%. On the same structures and one k-point, VASP differed from our DFT code by a mean 0.7% in both 173 reaction energies (0.01 eV) and 100 removal energies (0.03 eV). Lower structures can still have been missed. A rebuilt layer's shift of levels depends on the structure that its search ended in, which all the methods share. In 76 such layers a second search moved it by a mean 22% (0.24 eV) in r²SCAN+rVV10, and by up to 2 eV, with a change of sign. It moved 78 plain overlayers' shifts by a mean 4%, and seven of those by 0.05 to 0.5 eV.", "lowest_structure_in_r²SCAN+rVV10": "Back bonds broken in the cell: 2. Added atoms that lie beneath a neighbour: 0. Still whole: 0 of the 2 HF.", "reaction_energies_eV (negative is downhill)": [{"reaction": "HF(g) → HF(surface, split or whole)", "mean_from_the_starting_surface": {"r²SCAN+rVV10": -0.55, "RPBE": -0.12, "rev-vdW-DF2": -0.43, "HSE06": -0.26}, "methods_on_its_sign": "they agree", "mean_from_1_to_2_in_the_cell": {"r²SCAN+rVV10": -0.72, "RPBE": -0.22, "rev-vdW-DF2": -0.57, "HSE06": -0.4}}], "taking_off_an_atom": {"about": "The energy to take one atom of the surface into the gas, alone or with ligands from within 5 Å. PET-MAD-S ranked up to 12 unlike atoms that have enough within that reach, mostly with only their own and the nearest others, and DFT relaxed what the easiest of those left behind. That had no further search, so each value is an upper bound on its reaction's energy in this cell. A lone atom was taken from a modified site. Bonds and moves are net changes, since a like atom can drop into the hole. Only these products were tried.", "from_this_surface": [{"leaves_as": "GeF₂(g)", "its_unpaired_electrons_in_r²SCAN+rVV10": 0, "energy_eV": {"r²SCAN+rVV10": 2.58, "RPBE": 1.18, "rev-vdW-DF2": 1.81, "HSE06": 2.22}, "methods_on_the_sign": "they agree", "bonds_cut": {"Ge–Ge": 2}, "its_ligands": "It had 2 of its 2 ligands already.", "atoms_tried": 5, "largest_move_of_the_rest_Å": 0.48}], "from_the_starting_surface": [{"leaves_as": "GeH(g)", "its_unpaired_electrons_in_r²SCAN+rVV10": 1, "energy_eV": {"r²SCAN+rVV10": 5.78, "RPBE": 4.53, "rev-vdW-DF2": 5.07, "HSE06": 5.62}, "methods_on_the_sign": "they agree", "bonds_cut": {"Ge–Ge": 3}, "its_ligands": "It had 1 of its 1 ligand already.", "atoms_tried": 3, "largest_move_of_the_rest_Å": 1.47, "with_the_rest_in_its_lowest_known_form": {"about": "Another calculation reached a lower structure of the remaining atoms, by taking GeI off the surface with H replaced by I (1 in the cell). Getting there from this one may take several hops, which weren't calculated.", "energy_eV": {"r²SCAN+rVV10": 5.58, "RPBE": 4.3, "rev-vdW-DF2": 4.84, "HSE06": 5.41}}}]}, "the_modified_layer": {"about": "All in r²SCAN+rVV10, as means over each group. For the surface's own atoms, two numbers are the values before and after the modification. Bonds are judged by distance. A back bond joins two of the starting surface's atoms, other than H and terminal groups, and counts as broken once it's 25% longer or another atom has gone into it. ICOHP (more negative for a stronger covalent bond, and not a bond energy) and the bond order ICOBI come from our DFT code's own, still provisional projection, and compare only between bonds of the same elements. Bader's charges are left out where their basins are in doubt. Löwdin's depend on the projection, and show only trends.", "added_atoms": [{"atoms": "2 F, bonded to 1 Ge", "height_over_those_Å": 1.07, "Bader_charge_e": -0.74, "Löwdin_charge_e": -0.49, "F–Ge": {"length_Å": 1.753, "ICOHP_eV": -6.79, "ICOBI": 0.65}}, {"atoms": "2 H, bonded to 1 Ge", "height_over_those_Å": 0.57, "Bader_charge_e": -0.32, "Löwdin_charge_e": -0.04, "H–Ge": {"length_Å": 1.537, "ICOHP_eV": -5.94, "ICOBI": 0.94}}], "lowest_and_highest_added_atom_over_the_starting_top_Å": [-0.82, 0.02], "mean_distance_to_the_nearest_like_added_atom_Å": {"F": 2.67, "H": 4.08}, "the_surface's_atoms": [{"atoms": "1 Ge, bonded to 2 F of the added atoms", "rise_Å": -0.03, "Bader_charge_e": [0.31, 1.23], "change_of_Löwdin_charge_e": 0.94, "back_bonds_an_atom": {"before": 3.0, "kept": 2.0, "broken": 1.0}, "kept_back_bonds": {"to": "Ge", "length_Å": [2.447, 2.437], "ICOHP_eV": [-5.22, -5.48], "ICOBI": [0.906, 0.85]}}, {"atoms": "2 Ge, bonded to 1 H of the added atoms", "rise_Å": 0.13, "Bader_charge_e": [0.31, 0.63], "change_of_Löwdin_charge_e": 0.07, "back_bonds_an_atom": {"before": 3.0, "kept": 2.0, "broken": 1.0}, "kept_back_bonds": {"to": "Ge", "length_Å": [2.447, 2.435], "ICOHP_eV": [-5.22, -5.28], "ICOBI": [0.906, 0.92]}}], "broken_back_bonds_in_the_cell": 2}, "levels_eV": {"about": "The edges are the highest filled and lowest empty levels on the mesh, from the vacuum over the top face. The whole slab's are often states of its untreated back, so the upper half's take only levels with a third or more of their weight above about the starting slab's middle, and can jump by 1 eV or more as a level crosses that share. They are a thin slab's, which may be surface states, and aren't the bulk's ionisation energy or electron affinity.", "edges": {"r²SCAN+rVV10": {"before": {"whole_slab": [-4.92, -3.54], "upper_half": [-4.92, -3.54]}, "after": {"whole_slab": [-5.25, -3.69], "upper_half": [-5.25, -3.69]}}, "HSE06": {"before": {"whole_slab": [-5.09, -3.35], "upper_half": [-5.09, -3.35]}, "after": {"whole_slab": [-5.44, -3.53], "upper_half": [-5.44, -3.53]}}}, "rise_of_the_vacuum_level_over_the_held_atoms'_potential": {"r²SCAN+rVV10": 0.36, "RPBE": 0.33, "rev-vdW-DF2": 0.34, "HSE06": 0.38}}, "other_structures": {"others_that_r²SCAN+rVV10_relaxed_to_within_0.01_to_0.2_eV_a_cell": 4}, "structure": {"about": "Relaxed in r²SCAN+rVV10, in Cartesian Å, and without its 56 deepest atoms.", "cell": [[11.313, 0.0, 0.0], [0.0, 11.313, 0.0], [0.0, 0.0, 30.0]], "added": ["F 7.95 3.37 12.73", "H 7.39 9.62 11.99", "H 4.49 6.77 11.93", "F 9.71 1.54 11.89"], "others": ["H 0.22 11.11 12.74", "H 5.50 0.15 12.71", "H 2.98 2.67 12.71", "H 2.69 8.63 12.69", "H 6.22 5.11 12.58", "H 9.05 7.88 12.56", "H 10.72 6.27 12.56", "H 1.15 4.59 12.02", "Ge 0.15 5.59 11.41", "Ge 8.38 8.60 11.40", "Ge 5.53 5.77 11.39", "Ge 0.53 10.78 11.28", "Ge 5.09 0.52 11.28", "Ge 3.35 2.30 11.26", "Ge 2.30 9.01 11.25", "Ge 8.58 2.72 11.23", "Ge 7.06 7.08 10.03", "Ge 9.95 9.86 10.03", "Ge 4.28 4.20 10.01", "Ge 1.49 1.32 10.01", "Ge 9.96 4.30 10.00", "Ge 1.39 7.12 10.00", "Ge 4.16 9.97 9.99", "Ge 6.96 1.40 9.98"]}, "run_times": ["r²SCAN+rVV10 relaxation of the starting surface in our DFT code, with other functionals' single points (80 atoms): 1,788 s on 16 vCPUs (Intel Xeon).", "r²SCAN+rVV10 relaxations of a gas in our DFT code, with other functionals' single points, 3 runs (2 to 3 atoms): 582 to 1,851 s each on 8 vCPUs (AMD EPYC).", "relaxations with the treatment undone, on the learned potential PET-MAD-S (1.6): 20 s on 16 vCPUs (AMD EPYC 9755).", "r²SCAN+rVV10 relaxations of the surfaces that products leave behind, in our DFT code, with other functionals' single points, 2 runs (78 to 81 atoms): 1,428 to 8,204 s each on 16 vCPUs (AMD EPYC, Intel Xeon).", "HSE06 single points in our DFT code, from r²SCAN+rVV10's states, 2 runs (80 to 84 atoms): 94 to 100 s each on one H100.", "a look for atoms to remove, on the learned potential PET-MAD-S (1.6): 40 s on 16 vCPUs (Intel Xeon).", "basin hopping on the learned potentials PET-MAD-XS and PET-MAD-S (1.6), 2 runs (84 atoms): 776 to 857 s each on 16 vCPUs (Intel Xeon).", "random changes to structures, with no calculation: 5 s on 4 vCPUs (Intel Xeon).", "relaxations with a learned potential, and not DFT, 3 runs (84 atoms): 1 to 14 s each on one shared H100.", "r²SCAN+rVV10 relaxations of a coverage's candidates in our DFT code, with other functionals' single points (84 atoms): 3,433 s on 16 vCPUs (AMD EPYC)."]}